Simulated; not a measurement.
{"formula": "MgCoCrS4", "space_group": "Imma", "property": "electric field gradients and quadrupole couplings", "method": {"name": "r²SCAN", "program": "dft", "known_error": "In our tests on 74 crystals, none a known magnet or with a U, 83 quadrupole couplings lay typically 10% from the measured ones, but small ones can be far off, and in four salts with nearly degenerate d orbitals Fe's Mössbauer splittings were mostly 1.6 to 3 times too large."}, "notes": ["The gradients are for atoms at rest. Vzz is the tensor's principal value of largest size. A coupling is the size of eQVzz/h, for the isotope's tabulated quadrupole moment Q (Stone, IAEA, INDC(NDS)-0833, 2021). A site's number counts its element's sites in the structure's order.", "The gradients are those of the magnetic state, whose order, uneven filling of the orbitals or slight distortion can give a site a gradient or an asymmetry that the structure's symmetry forbids. Where it makes a site's atoms differ, the largest is given. An NQR line leaves out the hyperfine field of that order, which would split it.", "The remaining notes are on the crystal's structure and ground state.", "r²SCAN can choose the wrong magnetic order, or give one to a crystal that really has none."], "caution": "Some of these results are doubtful; see the notes after them.", "values": {"sites": {"Mg": {"Vzz_1e21_V_per_m2": 0.098, "asymmetry": 0.28, "isotope": "25Mg", "quadrupole_coupling_size_MHz": 0.474, "highest_NQR_line_MHz": 0.14}, "Co": {"Vzz_1e21_V_per_m2": -1.37, "asymmetry": 0.35, "Vzz_axis": "at 14° to its shortest bond (to S)", "isotope": "59Co", "quadrupole_coupling_size_MHz": 14.0, "highest_NQR_line_MHz": 2.95}, "Cr": {"Vzz_1e21_V_per_m2": -1.62, "asymmetry": 0.95, "isotope": "53Cr", "quadrupole_coupling_size_MHz": 5.87, "highest_NQR_line_MHz": 3.34}, "S1": {"Vzz_1e21_V_per_m2": -4.88, "asymmetry": 0.43, "isotope": "33S", "quadrupole_coupling_size_MHz": 8.19, "highest_NQR_line_MHz": 4.22}, "S2": {"Vzz_1e21_V_per_m2": 4.66, "asymmetry": 0.24, "isotope": "33S", "quadrupole_coupling_size_MHz": 7.83, "highest_NQR_line_MHz": 3.95}}}, "structure": {"cell": {"a": 7.029, "b": 7.069, "c": 9.991}, "sites": [["Mg", "4e", 0, 0.25, 0.6246], ["Co", "4c", 0.25, 0.25, 0.25], ["Cr", "4a", 0, 0, 0], ["S", "8h", 0, 0.0373, 0.2403], ["S", "8i", 0.2283, 0.25, 0.0202]], "relaxed_in": "r²SCAN", "starting_structure": "a calculated one from the Materials Project"}, "ground_state": {"method": "r²SCAN", "program": "dft", "energy_above_hull_meV_per_atom": 62, "magnetic_order": "antiferromagnetic"}, "notes_on_the_results": {"notes": ["By Löwdin's projections, Co's d orbitals hold 7.70 electrons, and dxy + dx²−y² − (dxz + dyz)/2 − dz² is −0.02, with z along the axis of Vzz. These counts move charge from anions to cations, so they compare only between sites with like neighbours, and to about 0.03 electron. A positive imbalance makes Vzz more positive, but uneven p orbitals, which aren't counted, often outweigh it.", "Where the asymmetry is near 1, Vzz's sign and axis say little.", "The remaining notes are on the crystal's structure and ground state.", "Without a U, the gap in r²SCAN of a compound with moments on an open d shell can be several times too narrow."]}, "run_times": {"this_property": ["r²SCAN single point with electric field gradients (28 atoms, 90 k-points, spin-polarised): 39 s on 16 vCPUs (AMD EPYC).", "r²SCAN single point (28 atoms, 90 k-points, spin-polarised): 56 s on 16 vCPUs (AMD EPYC).", "Together these used 25 vCPU-minutes."]}}